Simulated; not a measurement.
{"series": "Capture at the levels of Ti_Y in bixbyite Y₂O₃", "what_changes": "the charge", "about": "These values are gathered from the members' own records, and the series may have further members that aren't given here. A pair of members is compared in the methods that have both. The methods disagree on it if two put it in opposite orders, each by more than any stated margin, and it's otherwise too close to tell if one is within that margin. Signs are counted likewise. A percentage is null where the mean size is within the margin. Agreement between methods doesn't show that they're right.", "quantities": [{"quantity": "the level above the valence band, in eV", "methods_and_checks": ["DFT, in supercells of 120 to 224 sites, with the screened hybrid HSE06, r²SCAN with 1/ε∞ of exact exchange (DD-r²SCAN), the middle-range hybrid HISS and plain r²SCAN. Each has its own band edges and its own curves, along the line between the two charges' minima. A small v is a vacancy. HSE06's levels passed their lab check, missing 55 measured ones, mostly in Si, Ge and GaN, by 0.13 eV on average (10% of the gap), while HISS's and r²SCAN's failed it. HSE06's differences within a host missed by 0.14 eV, nearly their own mean size, its only three in oxides were about 0.4 eV too shallow, and no gate oxide or silicon nitride was checked."], "members": [{"member": "(+2/+1)", "note": "It lies on site 2 of Y's 2 kinds (6 O at a mean 2.28 Å in the crystal). Its own record has further notes. It's outside the gap in r²SCAN.", "HSE06": 0.4, "DD-r²SCAN": 1.12, "HISS": 0.9, "r²SCAN": -0.29}, {"member": "(+1/0)", "note": "It lies on site 1 of Y's 2 kinds (6 O at a mean 2.28 Å in the crystal).", "HSE06": 3.65, "DD-r²SCAN": 4.16, "HISS": 3.85, "r²SCAN": 3.26}, {"member": "(0/-1)", "note": "It lies on site 1 of Y's 2 kinds (6 O at a mean 2.28 Å in the crystal). Its own record has further notes.", "HSE06": 5.24, "DD-r²SCAN": 5.86, "HISS": 5.75, "r²SCAN": 4.54}], "agreement": {"margin": 0.03, "all methods": {"on_each_pair's_order": {"agree": 3, "disagree": 0}}, "DD-r²SCAN against HSE06": {"on_each_member's_sign": {"agree": 3, "disagree": 0}, "on_each_pair's_order": {"agree": 3, "disagree": 0}, "mean_difference": 0.617, "mean_absolute_difference_as_percent_of_the_mean_size": 19.9, "mean_absolute_difference_in_changes_between_members_as_percent_of_their_mean_size": 4.3}, "HISS against HSE06": {"on_each_member's_sign": {"agree": 3, "disagree": 0}, "on_each_pair's_order": {"agree": 3, "disagree": 0}, "mean_difference": 0.403, "mean_absolute_difference_as_percent_of_the_mean_size": 13.0, "mean_absolute_difference_in_changes_between_members_as_percent_of_their_mean_size": 6.4}, "r²SCAN against HSE06": {"on_each_pair's_order": {"agree": 3, "disagree": 0}, "mean_difference": -0.593, "mean_absolute_difference_as_percent_of_the_mean_size": 19.2, "mean_absolute_difference_in_changes_between_members_as_percent_of_their_mean_size": 6.4}}}, {"quantity": "the mean of the two charges' relaxation energies, in eV", "methods_and_checks": ["DFT, in supercells of 120 to 224 sites, with the screened hybrid HSE06, r²SCAN with 1/ε∞ of exact exchange (DD-r²SCAN), the middle-range hybrid HISS and plain r²SCAN. Each has its own band edges and its own curves, along the line between the two charges' minima. A small v is a vacancy. These missed their lab check: 20 in HSE06, mostly in GaN, were too large by 0.17 eV on average (53% of their mean), as an offset and not a factor, though changes within a host were good to 28%."], "members": [{"member": "(+2/+1)", "note": "It lies on site 2 of Y's 2 kinds (6 O at a mean 2.28 Å in the crystal). Its own record has further notes. HSE06's, DD-r²SCAN's, HISS's and r²SCAN's rest on an extended curve.", "HSE06": 1.27, "DD-r²SCAN": 1.5, "HISS": 1.59}, {"member": "(+1/0)", "note": "It lies on site 1 of Y's 2 kinds (6 O at a mean 2.28 Å in the crystal).", "HSE06": 1.26, "DD-r²SCAN": 1.32, "HISS": 1.37}, {"member": "(0/-1)", "note": "It lies on site 1 of Y's 2 kinds (6 O at a mean 2.28 Å in the crystal). Its own record has further notes. HSE06's and r²SCAN's rest on an extended curve.", "HSE06": 1.21, "DD-r²SCAN": 1.32, "HISS": 1.37}]}, {"quantity": "the classical barrier to capturing an electron, in eV, where the level is in the gap and the curves give one under 2.5", "methods_and_checks": ["DFT, in supercells of 120 to 224 sites, with the screened hybrid HSE06, r²SCAN with 1/ε∞ of exact exchange (DD-r²SCAN), the middle-range hybrid HISS and plain r²SCAN. Each has its own band edges and its own curves, along the line between the two charges' minima. A small v is a vacancy. These missed their lab check: half of 16 in HSE06 were 0.12 to 2.3 eV where the measured activation energy is under 0.09, so a high one doesn't show that the real capture is slow."], "members": [{"member": "(+2/+1)", "note": "It lies on site 2 of Y's 2 kinds (6 O at a mean 2.28 Å in the crystal). Its own record has further notes. HSE06's is over 2.5."}, {"member": "(+1/0)", "note": "It lies on site 1 of Y's 2 kinds (6 O at a mean 2.28 Å in the crystal). DD-r²SCAN's and r²SCAN's rest on an extended curve.", "r²SCAN": 0.03}, {"member": "(0/-1)", "note": "It lies on site 1 of Y's 2 kinds (6 O at a mean 2.28 Å in the crystal). Its own record has further notes. r²SCAN's rests on an extended curve.", "DD-r²SCAN": 0.02, "HISS": 0.09}]}, {"quantity": "the classical barrier to capturing a hole, in eV, where the level is in the gap and the curves give one under 2.5", "methods_and_checks": ["DFT, in supercells of 120 to 224 sites, with the screened hybrid HSE06, r²SCAN with 1/ε∞ of exact exchange (DD-r²SCAN), the middle-range hybrid HISS and plain r²SCAN. Each has its own band edges and its own curves, along the line between the two charges' minima. A small v is a vacancy. These missed their lab check: half of 16 in HSE06 were 0.12 to 2.3 eV where the measured activation energy is under 0.09, so a high one doesn't show that the real capture is slow."], "members": [{"member": "(+2/+1)", "note": "It lies on site 2 of Y's 2 kinds (6 O at a mean 2.28 Å in the crystal). Its own record has further notes. DD-r²SCAN's rests on an extended curve.", "DD-r²SCAN": 0.03}, {"member": "(+1/0)", "note": "It lies on site 1 of Y's 2 kinds (6 O at a mean 2.28 Å in the crystal)."}, {"member": "(0/-1)", "note": "It lies on site 1 of Y's 2 kinds (6 O at a mean 2.28 Å in the crystal). Its own record has further notes. HSE06's is over 2.5."}]}]}